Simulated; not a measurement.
{"formula": "Hf2Pd2Sn", "space_group": "P4/mbm", "property": "Bader charges", "method": {"name": "r²SCAN, with Bader's analysis of the density", "program": "our DFT code", "known_error": "In our tests on over 100 crystals, our DFT code's and VASP's mean charges of an element differed by 0.01 e in the median, and by about 0.3 e at most, in perchlorates, where our DFT code's match a calculation with all the electrons."}, "notes": ["A Bader charge is not an oxidation state: in a salt it's usually smaller, and in an alloy it also counts how the atoms share the space.", "Our own script averages the atoms' charges, and gives any maximum of the density on a bond between two like atoms of a non-metal or metalloid to those atoms.", "Electrons between the atoms, as in an electride, count as an atom's unless the density has a maximum there.", "The values leave out spin–orbit coupling."], "values": {"mean_charges_e": {"Hf": 1.7, "Pd": -1.5, "Sn": -0.38}, "mean_basin_volumes_Å3": {"Hf": 14.1, "Pd": 21.2, "Sn": 24.0}}, "structure": {"cell": {"a": 7.413, "c": 3.446}, "sites": [["Hf", "4g", 0.1681, 0.6681, 0], ["Pd", "4h", 0.3706, 0.8706, 0.5], ["Sn", "2b", 0, 0, 0.5]], "relaxed_in": "r²SCAN", "starting_structure": "a calculated one from the Alexandria database"}, "ground_state": {"method": "r²SCAN", "program": "our DFT code", "energy_above_hull_meV_per_atom": 65, "magnetic_order": "none"}, "notes_on_the_results": {"notes": ["The remaining notes are on the crystal's structure and ground state.", "Another structure of this formula, one built by analogy in space group P4_2/mnm, lies 28 meV per atom below the crystal."]}, "run_times": {"this_property": ["Our DFT code, r²SCAN single point with Bader charges (10 atoms, 448 k-points): 57 s on 4 vCPUs (Intel Xeon)."]}}